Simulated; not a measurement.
{"formula": "CuZn2AlSe4", "space_group": "I-42m", "property": "phonon spectrum", "method": {"name": "harmonic phonons by finite displacements in r²SCAN", "program": "The DFT code for the forces and phonopy 4.13 for the interpolation, with our own scripts for the force constants and sums", "known_error": "In our tests of r²SCAN on insulators without moments, the highest optical frequency at Γ, without any longitudinal shift, was typically 1.3% from the measured one (91 crystals) and the entropy at 298 K 1.2% (62), with nine in ten within about 6 and 4%, but one soft polar mode was 30% too low."}, "notes": ["The force constants are from frozen waves at 4 distinct wavevectors, on a superlattice that is at least 11 Å across.", "The LO–TO splitting is from Born charges and ε∞ found by perturbation theory with r²SCAN.", "The optical frequencies at Γ are without the shift of the longitudinal modes.", "The sums over the modes are given whether or not the crystal survives to each temperature, and leave out anharmonicity and thermal expansion.", "An instability between the calculated wavevectors could be missed, as could a weak one to a uniform strain.", "The Debye temperature is that of a Debye spectrum with the same mean frequency, and can lie far from the usual one, which rests on the sound waves.", "The dispersion's lines are in the reciprocal axes of the conventional cell, and run from Γ up to the wave that doubles the primitive cell. A point with * is interpolated, which is least sure for the lowest branches, and can make a real mode imaginary. At ζ = 0 the longitudinal modes have their shift for that direction.", "Wavevectors q are in the reciprocal axes of the conventional cell.", "The remaining notes are on the crystal's structure and ground state.", "r²SCAN puts Cu's and Ag's filled d levels too high, so such a compound's gap is typically 0.6 to 1.1 eV too narrow, and can close."], "structure": {"cell": {"a": 5.633, "c": 11.182}, "sites": [["Cu", "2a", 0, 0, 0], ["Zn", "4d", 0, 0.5, 0.25], ["Al", "2b", 0, 0, 0.5], ["Se", "8i", 0.2485, 0.2485, 0.3781]], "relaxed_in": "r²SCAN", "starting_structure": "a calculated one, made by putting other elements into a structure from the Materials Project or the Crystallography Open Database and relaxing it with the learned potential PET-OMat"}, "values": {"has_imaginary_modes": false, "highest_frequency_cm-1": 371, "optical_frequencies_at_gamma_cm-1": [68, 68, 83, 94, 105, 105, 162, 162, 180, 180, 186, 204, 206, 206, 206, 209, 209, 226, 350, 350, 350], "highest_longitudinal_frequency_at_gamma_cm-1": 371, "frequencies_at_zone_boundary_cm-1": {"q = (1/2, 1/2, 0)": [53, 55, 59, 59, 63, 69, 93, 96, 144, 144, 159, 172, 179, 195, 196, 203, 204, 208, 211, 219, 228, 355, 356, 364], "q = (0, 0, 1)": [60, 60, 63, 63, 70, 79, 84, 84, 119, 131, 167, 167, 186, 196, 200, 203, 203, 211, 212, 212, 240, 358, 358, 369], "q = (1/2, 0, 1/2)": [60, 60, 71, 72, 76, 88, 99, 101, 125, 131, 160, 161, 183, 188, 195, 202, 205, 207, 212, 226, 229, 343, 358, 368]}, "dispersion_cm-1": {"(ζ, 0, 0)": {"ζ = 0": [0, 0, 0, 68, 69, 83, 94, 105, 105, 161, 165, 180, 181, 185, 204, 206, 206, 206, 209, 224, 226, 350, 350, 371], "ζ = 1/4*": [38, 42, 60, 70, 72, 80, 93, 103, 104, 157, 157, 178, 184, 188, 197, 201, 205, 208, 209, 226, 228, 345, 354, 369], "ζ = 1/2*": [61, 63, 65, 69, 81, 93, 96, 98, 116, 143, 151, 166, 181, 190, 196, 201, 206, 210, 210, 225, 229, 344, 358, 367], "ζ = 3/4*": [62, 62, 67, 73, 73, 83, 85, 92, 126, 137, 155, 165, 184, 187, 198, 204, 209, 210, 212, 221, 232, 355, 361, 362], "ζ = 1": [60, 60, 63, 63, 70, 79, 84, 84, 119, 131, 167, 167, 186, 196, 200, 203, 203, 211, 212, 212, 240, 358, 358, 369]}, "(ζ, ζ, 0)": {"ζ = 0": [0, 0, 0, 68, 69, 83, 94, 105, 105, 161, 165, 180, 181, 185, 204, 206, 206, 206, 209, 224, 226, 350, 350, 371], "ζ = 1/8*": [22, 31, 47, 68, 72, 80, 93, 101, 106, 159, 160, 182, 182, 186, 200, 203, 205, 208, 209, 225, 226, 348, 352, 369], "ζ = 1/4*": [40, 57, 64, 71, 75, 87, 90, 92, 106, 155, 157, 177, 185, 186, 195, 203, 204, 208, 212, 223, 228, 346, 357, 365], "ζ = 3/8*": [53, 56, 63, 66, 66, 76, 88, 99, 122, 156, 158, 170, 183, 190, 195, 204, 204, 207, 216, 217, 228, 351, 360, 362], "ζ = 1/2": [53, 55, 59, 59, 63, 69, 93, 96, 144, 144, 159, 172, 179, 195, 196, 203, 204, 208, 211, 219, 228, 355, 356, 364]}, "(0, 0, ζ)": {"ζ = 0": [0, 0, 0, 68, 68, 83, 94, 105, 105, 161, 161, 180, 181, 186, 206, 206, 206, 209, 209, 226, 227, 350, 350, 370], "ζ = 1/4*": [19, 19, 33, 68, 68, 81, 93, 102, 102, 162, 162, 180, 182, 182, 204, 205, 205, 209, 209, 224, 230, 351, 351, 369], "ζ = 1/2*": [37, 37, 62, 68, 68, 77, 91, 95, 95, 165, 165, 167, 183, 186, 202, 204, 204, 210, 210, 220, 235, 354, 354, 369], "ζ = 3/4*": [52, 52, 65, 65, 72, 78, 88, 88, 101, 149, 166, 166, 185, 193, 200, 203, 203, 212, 212, 215, 239, 357, 357, 369], "ζ = 1": [60, 60, 63, 63, 70, 79, 84, 84, 119, 131, 167, 167, 186, 196, 200, 203, 203, 211, 212, 212, 240, 358, 358, 369]}}, "density_of_states": {"bin_width_cm-1": 20, "percent_of_modes": [0, 1, 6, 15, 11, 2, 2, 8, 5, 12, 17, 8, 0, 0, 0, 0, 0, 8, 4]}, "mean_frequency_cm-1": 171, "mean_frequency_by_element_cm-1": {"Cu": 116, "Zn": 145, "Al": 312, "Se": 162}, "debye_temperature_of_the_mean_frequency_K": 327, "widest_gap_cm-1": 103, "branch_groups": [{"branches": 21, "range_cm-1": [0, 240], "kinetic_energy_percent": {"Se": 55, "Zn": 28, "Cu": 14}}, {"branches": 3, "range_cm-1": [343, 371], "kinetic_energy_percent": {"Al": 82, "Se": 17}}], "zero_point_energy_meV_per_atom": 31.7, "vibrational_free_energy_meV_per_atom": {"50 K": 31, "100 K": 27, "200 K": 6, "298 K": -24, "600 K": -162, "1000 K": -403}, "vibrational_entropy_J_per_K_mol_atoms": {"50 K": 4.4, "100 K": 12.5, "200 K": 25.6, "298 K": 34.6, "600 K": 51.4, "1000 K": 64.0}, "isochoric_heat_capacity_J_per_K_mol_atoms": {"50 K": 7.9, "100 K": 15.7, "200 K": 21.6, "298 K": 23.3, "600 K": 24.5, "1000 K": 24.8}, "isochoric_specific_heat_at_298_K_J_per_g_K": 0.347, "mean_on_site_force_constant_N_per_m": {"Cu": 61, "Zn": 98, "Al": 170, "Se": 146}, "rms_displacement_along_one_axis_at_298_K_Å": {"Cu": 0.128, "Zn": 0.111, "Al": 0.096, "Se": 0.094}, "rms_displacement_along_one_axis_at_0_K_Å": {"Cu": 0.053, "Zn": 0.048, "Al": 0.052, "Se": 0.042}, "rms_displacement_by_axis_at_298_K_Å": {"Cu": {"c": 0.127, "perpendicular to c": 0.128}, "Zn": {"c": 0.111, "perpendicular to c": 0.111}, "Al": {"c": 0.093, "perpendicular to c": 0.097}, "Se": {"c": 0.095, "perpendicular to c": 0.094}}}, "ground_state": {"method": "r²SCAN", "program": "dft", "energy_above_hull_meV_per_atom": 0, "magnetic_order": "none"}, "notes_on_the_results": {"notes": ["The zone's boundary is listed only where a wave doubles the cell. The softest mode there has 48% of its kinetic energy on Se, 31% on Zn and 21% on Cu. Cu moves furthest."]}, "run_times": {"this_property": ["r²SCAN single point, 11 runs (8 atoms, 128 k-points): 10 to 54 s each on 4 vCPUs, summing to 6.9 min.", "r²SCAN single point, 24 runs (16 atoms, 64 k-points): 12 to 26 s each on 16 vCPUs (AMD EPYC), summing to 7.9 min.", "r²SCAN DFPT permittivity and Born charges with their ground state (8 atoms, 147 k-points, further k-points of its own for the field's response): 32 s on 16 vCPUs (AMD EPYC).", "phonopy, phonon spectrum and thermal properties from given force constants (8 atoms): 2 s on 4 vCPUs (AMD EPYC).", "phonopy, phonon density of states from given force constants (8 atoms): 2 s on 4 vCPUs (AMD EPYC).", "phonopy, phonon dispersion from given force constants (8 atoms): 2 s on 4 vCPUs (AMD EPYC).", "Together these used 2.7 vCPU-hours."]}}